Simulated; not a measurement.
{"formula": "NaMg(SO4)F", "space_group": "C2/c", "property": "elastic stiffness", "method": {"name": "r²SCAN, from the stresses under strains of about 1% with the atoms relaxed, at 0 K", "program": "dft", "known_error": "In our tests of r²SCAN on semiconductors and insulators without moments, the bulk modulus was typically 6% from the measured one (167 crystals), and the shear modulus 4%, mostly too high (57)."}, "notes": ["The constants are the independent ones, in Voigt's notation, with x along a and y in the plane of a and b.", "The first three moduli are a polycrystal's, as Hill's means of Reuss's and Voigt's bounds, and they give the sound speeds and the Debye temperature. The hydrostatic bulk modulus is a single crystal's, in the limit of zero pressure. The minimum conductivity is Cahill's estimate of what vibrations alone would carry in the same solid fully disordered, at high temperature, and isn't the crystal's.", "An elastically stable crystal can still have unstable vibrations.", "The remaining notes are on the crystal's structure and ground state.", "The gap in r²SCAN is typically 20 to 30% too narrow, by our tests."], "values": {"bulk_modulus_GPa": 67.1, "shear_modulus_GPa": 39.5, "young_modulus_GPa": 99.1, "poisson_ratio": 0.25, "elastically_stable": true, "elastic_constants_GPa": {"C11": 102, "C12": 34.8, "C13": 34.7, "C22": 177, "C23": 42.5, "C33": 118, "C44": 28.2, "C55": 49.5, "C66": 37.0, "C15": 12.6, "C25": -0.6, "C35": -10.4, "C46": 6.8}, "density_g_per_cm3": 2.95, "hydrostatic_bulk_modulus_GPa": 65.2, "bulk_modulus_bounds_GPa": [65.2, 68.9], "shear_modulus_bounds_GPa": [37.2, 41.9], "universal_anisotropy_index": 0.69, "bulk_over_shear_modulus": 1.7, "young_moduli_along_x_y_z_GPa": [83.8, 156, 96.3], "linear_compressibilities_along_x_y_z_per_TPa": [7.08, 3.0, 5.26], "longitudinal_sound_speed_km_per_s": 6.37, "transverse_sound_speed_km_per_s": 3.66, "mean_sound_speed_km_per_s": 4.06, "debye_temperature_K": 537, "minimum_lattice_thermal_conductivity_W_per_m_K": 1.5}, "structure": {"cell": {"a": 6.633, "b": 8.569, "c": 7.043, "beta": 114.13}, "sites": [["Na", "4e", 0, 0.3305, 0.25], ["Mg", "4a", 0, 0, 0], ["S", "4e", 0, 0.677, 0.25], ["O", "8f", 0.0994, 0.2238, 0.638], ["O", "8f", 0.1697, 0.4252, 0.9015], ["F", "4e", 0, 0.0791, 0.25]], "relaxed_in": "r²SCAN", "starting_structure": "a calculated one from the Materials Project"}, "ground_state": {"method": "r²SCAN", "program": "dft", "energy_above_hull_meV_per_atom": 0, "magnetic_order": "none"}, "run_times": {"this_property": ["r²SCAN relaxation in a fixed cell for the elastic constants, 9 runs (16 atoms, 96 k-points): from 8 s (2 steps) to 22 s (6 steps) on 16 vCPUs, summing to 2.2 min."]}}